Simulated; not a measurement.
{"formula": "MgSiP1.767As0.233", "space_group": "I-42d", "property": "random alloy", "of": {"alloy": "MgSi(P1-xAsx)2", "x": 0.117}, "method": {"name": "r²SCAN on a special quasirandom cell of 120 atoms, at 0 K and without the entropy of mixing; the gap is HSE06's without spin–orbit coupling, self-consistent on one k-point, plus what a dense mesh adds in the end members, and with degenerate band edges averaged", "program": "The DFT code, and icet 4.0 for the arrangement", "known_error": "In our tests on 14 alloys of tetrahedral semiconductors, the gap (with spin–orbit coupling, where that was calculated) was on average 0.2 eV narrower than the measured one (mostly at low temperature); outside the nitrides the bowing was on average 0.1 eV off, and usually too small; and six alloys' interaction parameters lay on average 0.03 eV from those fitted to phase diagrams, usually above."}, "notes": ["The distances are means over each shared site's 4 nearest atoms."], "structure": {"cell": {"a": 5.745, "c": 10.245}, "sites": [["Mg", "4a", 0, 0, 0], ["Si", "4b", 0, 0, 0.5], [{"P": 0.883, "As": 0.117}, "8d", 0.292, 0.25, 0.125]], "relaxed_in": "r²SCAN", "starting_structure": "one between the relaxed MgSiP2 and MgSiAs2, both begun in the structure of MgSiP2, which is a calculated one from the Open Quantum Materials Database"}, "values": {"band_gap_eV": 1.94, "band_gap_with_spin_orbit_eV": 1.93, "gap_type": "direct", "valence_top_at": "Γ", "conduction_bottom_at": "Γ", "bowing_at_this_x_eV": 0.3, "end_members_gaps_in_this_structure_eV": {"MgSiP2": 2.0, "MgSiAs2": 1.81}, "mixing_energy_meV_per_atom": 1.8, "interaction_parameter_eV_per_shared_site": 0.035, "formation_energy_eV_per_atom": -0.513, "density_g_per_cm3": 2.45, "volume_Å3_per_atom": 21.13, "volume_above_vegards_law_percent": -0.1, "mean_nearest_neighbour_distances_Å": {"Mg–P": 2.55, "Mg–As": 2.6, "Si–P": 2.26, "Si–As": 2.34}}, "ground_state": {"method": "r²SCAN", "program": "dft", "energy_above_hull_meV_per_atom": 2}, "notes_on_the_results": {"notes": ["The structure is the supercell's average, in MgSiP2's symmetry, and the atoms lie up to 0.13 Å from its sites. A learned potential took the relaxation's first steps, and DFT finished it.", "The formation energy is relative to hcp Mg, diamond Si, black P (measured enthalpies usually start from red P or else from white P, which lies higher) and black As (not its usual form)."]}, "run_times": {"this_property": ["r²SCAN single point, 2 runs (8 atoms): 9 s (245 k-points) and 12 s (75 k-points, spin-polarised) on 4 vCPUs (Intel Xeon).", "r²SCAN relaxation (8 atoms, 75 k-points, 5 steps): 9 s on 4 vCPUs (Intel Xeon 6975P-C).", "r²SCAN single point with band energies, 2 runs (8 atoms, 75 k-points): 7 s (bands at 3 k-points) and 12 s (bands at 59 k-points) on 4 vCPUs (Intel Xeon).", "The learned potential PET-MAD, first guess at the structure, which DFT may not use (8 atoms): 15 s on 4 vCPUs (AMD EPYC).", "r²SCAN single point, 4 runs (8 atoms): from 11 s (75 k-points, spin-polarised) to 23 s (120 k-points) on 4 vCPUs (Intel Xeon), summing to 58 s.", "r²SCAN relaxation (8 atoms, 75 k-points, 5 steps): 10 s on 4 vCPUs (Intel Xeon).", "r²SCAN relaxation (120 atoms, 2×2×2 k-mesh, 5 steps): 2.5 min on 16 vCPUs (Intel Xeon).", "r²SCAN single point with band energies, 4 runs (8 atoms): from 7 s (75 k-points, bands at 11 k-points) to 10 s (75 k-points, bands at 38 k-points) on 4 vCPUs (Intel Xeon), summing to 31 s.", "r²SCAN single point with band energies (120 atoms, 1 k-point, bands at 9 k-points): 85 s on 16 vCPUs (Intel Xeon).", "The learned potential PET-MAD, relaxations of the shaken end members, with the choice of their supercell (120 atoms): 49 s on 4 vCPUs (Intel Xeon).", "HSE06 single point with band energies, 4 runs (8 atoms, bands at 6 k-points): from 11 s (75 k-points) to 34 s (15 k-points) on 16 vCPUs, summing to 83 s.", "icet and the learned potential PET-MAD, search for a special quasirandom structure, and its relaxation to start DFT from (120 atoms): 30 s on 4 vCPUs (Intel Xeon).", "r²SCAN+SOC single point with band energies, 2 runs (8 atoms, 15 k-points, bands at 6 k-points): 11 to 17 s each on 4 vCPUs (Intel Xeon).", "r²SCAN+SOC single point with band energies (120 atoms, 1 k-point, bands at 1 k-point): 91 s on 16 vCPUs (Intel Xeon).", "HSE06 single point with unfolded bands (120 atoms, 1 k-point, bands at 3 k-points): 8.6 min on 32 vCPUs (Intel Xeon).", "Together these used 6.7 vCPU-hours.", "Its runs, timed or not, include those on its pure end members."]}}